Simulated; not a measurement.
{"formula": "C18H16N2S2", "space_group": "P-1", "property": "Bader charges", "method": {"name": "r²SCAN+rVV10, with Bader's analysis of the density", "program": "our DFT code", "known_error": "In our tests on over 100 crystals, our DFT code's and VASP's mean charges of an element differed by 0.01 e in the median, and by about 0.3 e at most, in perchlorates, where our DFT code's match a calculation with all the electrons."}, "notes": ["Sites are numbered by element in the order of the structure's list, and are given only where an element's atoms differ by 0.05 e or more.", "A Bader charge is not an oxidation state: in a salt it's usually smaller, and in an alloy it also counts how the atoms share the space.", "Our own script averages the atoms' charges, and gives any maximum of the density on a bond between two like atoms of a non-metal or metalloid to those atoms."], "caution": "The crystal's structure or ground state is in some doubt; see the notes after the results.", "values": {"mean_charges_e": {"C": 0.02, "H": 0.05, "N": -0.68, "S": 0.09}, "charges_of_unlike_sites_e": {"C1": -0.14, "C2": -0.02, "C3": -0.04, "C4": 0.41, "C5": 0.01, "C6": -0.05, "C7": -0.01, "C8": 0.0, "C9": 0.01, "C10": 0.0, "C11": -0.02, "C12": -0.02, "C13": 0.43, "C14": -0.05, "C15": 0.01, "C16": -0.05, "C17": -0.02, "C18": -0.13, "H1": 0.07, "H2": 0.06, "H3": 0.05, "H4": 0.02, "H5": 0.04, "H6": 0.07, "H7": 0.12, "H8": 0.07, "H9": 0.04, "H10": 0.1, "H11": 0.02, "H12": 0.02, "H13": 0.04, "H14": 0.04, "H15": 0.02, "H16": 0.08}, "mean_basin_volumes_Å3": {"C": 9.7, "H": 6.2, "N": 14.7, "S": 25.4}}, "structure": {"cell": {"a": 7.305, "b": 10.071, "c": 10.562, "alpha": 106.12, "beta": 103.9, "gamma": 96.01}, "sites": [["C", "2i", 0.1175, 0.3956, 0.0985], ["C", "2i", 0.1941, 0.1467, 0.7993], ["C", "2i", 0.2109, 0.9073, 0.6636], ["C", "2i", 0.2178, 0.2807, 0.3111], ["C", "2i", 0.2201, 0.0508, 0.6714], ["C", "2i", 0.2267, 0.8039, 0.5522], ["C", "2i", 0.2467, 0.0892, 0.5587], ["C", "2i", 0.2568, 0.1798, 0.3784], ["C", "2i", 0.2502, 0.8403, 0.4369], ["C", "2i", 0.2581, 0.2179, 0.5188], ["C", "2i", 0.255, 0.981, 0.4424], ["C", "2i", 0.2695, 0.0308, 0.3317], ["C", "2i", 0.2721, 0.363, 0.5845], ["C", "2i", 0.2691, 0.7457, 0.3164], ["C", "2i", 0.3026, 0.9384, 0.2171], ["C", "2i", 0.2969, 0.7956, 0.2124], ["C", "2i", 0.3573, 0.9779, 0.103], ["C", "2i", 0.3224, 0.6194, 0.7828], ["H", "2i", 0.0222, 0.4505, 0.1504], ["H", "2i", 0.0585, 0.3672, -0.0127], ["H", "2i", 0.0893, 0.2121, 0.7762], ["H", "2i", 0.1451, 0.0851, 0.8589], ["H", "2i", 0.1877, 0.879, 0.7513], ["H", "2i", 0.1811, 0.635, 0.7329], ["H", "2i", 0.2192, 0.695, 0.5502], ["H", "2i", 0.2588, 0.4619, 0.1307], ["H", "2i", 0.2323, 0.9607, 0.015], ["H", "2i", 0.2682, 0.6364, 0.3106], ["H", "2i", 0.3278, 0.2176, 0.8644], ["H", "2i", 0.3219, 0.7238, 0.123], ["H", "2i", 0.359, 0.6714, 0.8934], ["H", "2i", 0.4275, 0.0872, 0.1349], ["H", "2i", 0.4555, 0.9119, 0.0672], ["H", "2i", 0.4298, 0.6604, 0.7407], ["N", "2i", 0.2195, 0.4139, 0.3792], ["N", "2i", 0.2588, 0.4557, 0.5154], ["S", "2i", 0.1376, 0.2308, 0.1308], ["S", "2i", 0.3199, 0.4362, 0.7639]], "relaxed_in": "r²SCAN+rVV10", "starting_structure": "a measured one from the Crystallography Open Database"}, "ground_state": {"method": "r²SCAN+rVV10", "program": "our DFT code", "energy_above_hull_meV_per_atom": 199, "magnetic_order": "none"}, "notes_on_the_results": {"notes": ["The remaining notes are on the crystal's structure and ground state.", "In our tests on crystals of molecules, so narrow a gap in r²SCAN+rVV10 was typically 25 to 40% narrower than HSE06's, which may itself be too narrow."]}, "run_times": {"this_property": ["Our DFT code, r²SCAN+rVV10 single point with Bader charges (76 atoms, 60 k-points): 82 s on 16 vCPUs (Intel Xeon)."]}}